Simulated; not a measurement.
{"formula": "La2MgPtO6", "space_group": "P2_1/c", "property": "point defect", "of": {"defect": "Mg vacancy"}, "method": {"name": "r²SCAN supercell at one k-point, searched from several starting structures in PBEsol, corrected for its size, and set against HSE06's band edges", "program": "VASP 6.6.1, with our DFT code for the band edges and the permittivity, and pydefect 0.10.1 for the correction", "known_error": "This sort of defect wasn't checked systematically, but donors' levels deeper than 0.1 eV were 0.4 eV from measured ones on average, and anion vacancies' 0.6 eV, and localised holes were up to 0.8 eV too deep; formation energies were 0.5 eV off for Schottky and Frenkel pairs, nearly all in halides, and a like calculation of neutral oxygen vacancies was 0.8 eV off."}, "notes": ["Charges from +2 to −2 were calculated, in a supercell of 80 atoms whose images lie 11.2 Å apart. There, at one mean-value k-point, away from Γ, VASP relaxed 30 defect structures with PBEsol, and then, with r²SCAN, the best at each charge that the defect held. A relaxation stops, often at its first step in the second functional, once it is predicted to gain under 4 meV more in the first or 8 meV in the second, and that gain is counted. One that runs out of steps may have up to 50 meV left. The size correction (after Kumagai and Oba) uses a static permittivity of 18.6 to 19.2 by axis.", "In such a compound of Pt, HSE06's gap may be too wide as well as too narrow, and the levels' depths err with it. The edges' error also passes into the formation energies of charged states, and of those with a shallow or localised carrier.", "The remaining notes are on the crystal's structure and ground state.", "In our tests on compounds of Rh, Ir, Pd, Pt or Au with oxygen or a halogen, the gap in r²SCAN was typically 30 to 50% narrower than HSE06's, which may itself be too wide."], "caution": "Some of these results are doubtful; see the notes after them.", "structure": {"cell": {"a": 5.589, "b": 5.642, "c": 9.692, "beta": 125.23}, "sites": [["La", "4e", 0.2589, 0.0414, 0.7498], ["Mg", "2a", 0, 0, 0], ["Pt", "2d", 0.5, 0, 0.5], ["O", "4e", 0.1695, 0.0187, 0.2519], ["O", "4e", 0.2567, 0.7087, 0.0443], ["O", "4e", 0.3372, 0.2129, 0.0446]], "relaxed_in": "r²SCAN", "starting_structure": "a calculated one from the Open Quantum Materials Database"}, "values": {"host_band_gap_eV": 3.9, "stable_charges": [0, -1, -2], "further_charges_may_be_stable": true, "transition_levels": [{"charges": "0/-1", "above_valence_band_eV": null, "below_conduction_band_eV": null}, {"charges": "-1/-2", "above_valence_band_eV": 0.7, "below_conduction_band_eV": 3.2, "kind": "hole localised at the defect"}], "formation_energy_with_fermi_level_at_valence_band_top_eV": {"0": null, "-1": 3.02, "-2": 3.71}, "formation_energy_with_fermi_level_in_mid_gap_eV": -0.19, "growth_for_these_energies": {"favours_the_defect": "most", "chemical_potentials_from_elements_at_0_K_eV": {"Mg": -5.38}, "in_equilibrium_with": ["O₂ gas at 1000 K and 1 bar", "solid La₂Pt₂O₅ (structure by analogy)", "solid La₄PtO₇ (structure by analogy)"]}, "opposite_growth": {"chemical_potentials_from_elements_at_0_K_eV": {"Mg": -4.36}, "in_equilibrium_with": ["elemental Pt", "solid MgO from the Materials Project", "solid La₄PtO₇ (structure by analogy)"], "adds_to_formation_energy_eV": 1.02}, "unpaired_electrons": {"-1": 1, "-2": 0}, "capture_of_a_carrier": {"charge_before": -1, "captures": "electron", "zero_phonon_line_eV": 3.2, "relaxation_energy_eV": 0.67, "mean_phonon_energy_meV": 65, "huang_rhys_factor": 10.4, "classical_barrier_to_nonradiative_capture_eV": 2.38, "emission_peak_if_radiative_eV": 2.53, "emission_width_at_300_K_eV": 0.53}}, "ground_state": {"method": "r²SCAN", "program": "our DFT code", "energy_above_hull_meV_per_atom": 0, "magnetic_order": "none"}, "notes_on_the_results": {"notes": ["Aligned by the mean electrostatic potential, HSE06's valence-band top lies 0.86 eV below r²SCAN's, and its conduction-band bottom 0.48 eV above r²SCAN's, whose gap is 2.56 eV with the supercell's settings. These values leave out spin–orbit coupling, which narrows the ground state's gap by 0.09 eV. Unless it is said below, a deep level stays put while those edges move, so its depth changes by that edge's shift.", "The level (0/−1) isn't given: a further hole may well be held like the one before it, but this method can't show how deeply. At the level (−1/−2) the hole is localised on a single Pt (one with 6 O neighbours). Its energy is taken from the orbital that it empties, in the distorted cell with that orbital filled, since r²SCAN would spread it out, and moves with the valence-band top from r²SCAN to HSE06. It isn't known whether the defect can turn positive.", "At a charge of −2, its 6 nearest O (at first 2.06 Å away) move about 0.1 Å outwards. At a charge of −1 the defect has the localised hole. 49% of its orbital is on one Pt, with 27% in all on two O nearby. The Pt's 6 bonds to O, of 1.99 to 2.04 Å, shorten by between 0.00 and 0.06 Å.", "At a charge of −1 the defect can capture an electron from the conduction-band bottom, which frees 3.20 eV. The atoms then move, by 2.2 amu^½ Å in mass-weighted distance, and give 0.67 eV to phonons, so the emission peaks at 2.53 eV. Of that relaxation, 0.29 eV is the correction for the cell's size, mostly for the ions' polarisation beyond it. The motion and its forces are only those within the cell. By the forces that set off that motion, the phonons' mean energy is 65 meV, and so the Huang–Rhys factor is 10. That makes the band 0.49 eV wide at half its height in the cold, and 0.53 eV at 300 K. The two states' parabolas cross 2.4 eV up, which is the classical barrier to capture without light. Any error in HSE06's gap passes into these energies. Stiff modes rule the phonons' mean energy, so the Huang–Rhys factor is a lower bound. The electron is taken from its band's edge, though by this method it first traps itself in this crystal, by 0.91 eV, which would lower the zero-phonon line by as much. In our tests in GaN, this method's emission peaks were 0.15 to 0.9 eV too low.", "At a charge of +1 at least one starting structure didn't settle, or rearranged the whole cell, and is left out. At a charge of 0 or above, the vacancy's holes can bond the anions around it in many ways. So further starting structures brought those anions together, or moved one towards the empty site. The most promising new structures, if any, were also relaxed in r²SCAN, and count where it finds them clearly lower. A still lower one isn't ruled out.", "These further numbers aren't settled. A state at a charge of 0 isn't counted, since this method can't put a further, loosely held hole on the same footing as the trapped first one. If it is counted, then by r²SCAN's own states, at +2, 0, −1 and −2, without the trapped one, the metastable (0/−1) lies 1.12 eV above the valence-band top.", "With the Fermi level at the conduction-band bottom, Pt on Mg's site and a distant vacancy of Pt together cost 1.5 eV less, so there this vacancy may turn into such a pair. By this method a hole also traps itself in the perfect crystal, by 0.34 eV, so no more than the rest of its depth binds it to the defect.", "These numbers aren't settled, and are only for information. With the Fermi level at the valence-band top, the formation energy came out at 2.93 eV or less at a charge of 0. A bound isn't a run's energy, but that of the next charge with a weakly bound carrier added.", "O₂ is taken as no richer than at 1000 K and 1 bar, and all else is at 0 K. With the Fermi level less than 2.04 eV below the conduction-band bottom its energy is below zero, so it would form until it had pushed the Fermi level back."]}, "run_times": {"this_property": ["Our DFT code, r²SCAN single point (20 atoms, 36 k-points): 13 s on 4 vCPUs (AMD EPYC).", "Our DFT code, HSE06 single point with band energies (20 atoms, 32 k-points, bands at 1 k-point): 1.9 min on 16 vCPUs (AMD EPYC).", "Our DFT code, r²SCAN single point with band energies (20 atoms, 72 k-points, bands at 4 k-points): 22 s on 4 vCPUs (AMD EPYC).", "Our DFT code, r²SCAN DFPT Γ-point phonons, permittivity and Born charges with their ground state (20 atoms, 75 k-points, further k-points of its own for the field's response): 63 s on 16 vCPUs (AMD EPYC).", "pydefect, finite-size charge corrections, 26 runs: 2 to 3 s each on 4 vCPUs (Intel Xeon), summing to 60 s.", "Its runs, timed or not, include those on the perfect crystal, and any on an element, but not those behind its hull of competing phases."]}}